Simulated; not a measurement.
{"material": "amorphous Si₆₅Ge₁₅B₁₁La₉ oxide", "family": "silicate glasses and oxynitrides", "design": {"base": "Si", "second": "La", "second_percent": 9, "third": "B", "third_percent": 11, "fourth": "Ge", "fourth_percent": 15, "nitrogen": 0}, "nominal_atomic_percent": {"B": 3.79, "Ge": 5.17, "La": 3.1, "O": 65.52, "Si": 22.41}, "method": "One cell of this glass, which learned potentials quenched from the melt and DFT then relaxed. One cell's values scatter about the glass's. Springs kept the hot anions from pairing. So fast a quench leaves more disorder than a real glass has, and the composition may really crystallise or unmix. VASP then calculated the cells in r²SCAN+rVV10 at one k-point, without spin. A learned potential proposes how the ions follow a strain or a field, and directions in which it slides are pinned. That can leave one cell's modulus a fifth too high. The moduli are Voigt's averages, an upper bound. Neighbours are counted within 1.32 times the cation's usual distance to its three nearest anions, and their means are over the cations. The mean bond length averages each kind of bond's median. The formation energy is from the elements' crystals and molecules, with no correction. The electrons' responses are plain r²SCAN's. The spectrum is of independent electrons on a finer mesh, with the empty bands raised by HSE06's shift. Tauc's line is fitted where α is 30,000 to 200,000 per cm, and no gap is given where it ends well below the cells' lowest transitions. The index is at 633 nm, from ε∞ in a finite field, with that spectrum's dispersion.", "check_against_measurements": {"summary": "Against measurements on dense films and bulk glasses of oxides and oxynitrides, this method's mean error, and its root-mean-square error in a change, were: density 1% low and 5% (45 cases); Young's modulus 18% low and 21% (29 cases); index 1% high and 3% (34 cases); dielectric constant κ 3% low and 37% (76 cases); Tauc gap 13% low and 23% (31 cases, and 1 with no value). Over amorphous materials of all sorts, they were 1% high and 2% for 50 bond lengths, and 1% high and 13% for 53 coordination numbers. No formation energy or thermal conductivity was compared.", "properties": {"density": {"bar": "met", "least_change_taken_as_resolved": "12%"}, "Young's modulus": {"bar": "missed, with an error in a change of 21% (23% among films), against a bar of 11% and 64% for predicting no change", "least_change_taken_as_resolved": "26%"}, "refractive index": {"bar": "missed, with an error in a change of 4.1% among films, against a bar of 3.5% and 19% for predicting no change", "least_change_taken_as_resolved": "7%"}, "dielectric constant κ": {"bar": "missed, with an error in a change of 37% (45% among films), against a bar of 15% and 90% for predicting no change", "least_change_taken_as_resolved": "57%"}, "Tauc gap": {"bar": "missed, with an error in a change of 23%, against a bar of 9% and 39% for predicting no change", "least_change_taken_as_resolved": "26%"}, "mean bond length": {"bar": "missed, with an error in a change of 2.7% among films, against a bar of 2% and 22% for predicting no change", "least_change_taken_as_resolved": "4%"}, "mean coordination number": {"bar": "missed, with an error in a change of 13% (15% among films), against a bar of 10% and 69% for predicting no change", "least_change_taken_as_resolved": "17%"}}}, "atoms_in_the_cell": {"B": 3, "Ge": 5, "La": 3, "O": 63, "Si": 22}, "density_g_per_cm3": 2.855, "youngs_modulus_gpa": 54.927, "mean_coordination": 4.121, "mean_bond_length_angstrom": 1.759, "formation_energy_ev_per_atom": -2.788, "static_dielectric_constant": 5.381, "refractive_index": 1.55, "tauc_gap_ev": 6.444, "bulk_modulus_gpa": 38.422, "shear_modulus_gpa": 21.767, "electronic_dielectric_constant": 2.373, "hse06_gap_between_levels_at_gamma_ev": 5.478, "failures": [], "structure_from_the_learned_potential": {"cubic_cell_side_angstrom": 11.261, "positions_angstrom": {"B": [[0.609, 10.071, 10.905], [10.95, 3.064, 4.911], [3.727, 1.913, 6.965]], "Ge": [[6.755, 1.998, 2.865], [9.29, 8.948, 2.753], [2.911, 4.09, 8.432], [9.932, 3.295, 10.082], [5.484, 10.769, 7.021]], "La": [[3.748, 2.312, 0.643], [10.736, 10.785, 5.379], [7.089, 5.469, 4.951]], "O": [[6.355, 10.869, 8.514], [4.166, 9.637, 7.023], [1.561, 3.208, 0.834], [1.732, 10.595, 2.261], [1.353, 4.406, 7.704], [4.078, 10.197, 3.328], [10.946, 9.439, 3.187], [8.596, 0.587, 9.59], [5.04, 7.333, 7.865], [8.014, 3.427, 6.518], [10.858, 8.179, 8.351], [4.673, 7.646, 2.828], [3.839, 9.208, 0.863], [9.155, 2.861, 0.313], [5.136, 2.044, 2.45], [11.18, 4.478, 10.275], [8.983, 9.127, 6.619], [1.767, 7.931, 2.368], [0.216, 9.202, 0.638], [0.592, 6.585, 6.519], [6.653, 10.314, 5.822], [2.948, 2.392, 5.9], [3.914, 0.276, 10.883], [9.366, 7.302, 2.334], [7.67, 3.451, 2.505], [9.743, 4.844, 1.825], [2.785, 1.499, 3.251], [5.431, 3.477, 10.939], [8.464, 9.303, 9.186], [2.088, 11.236, 4.891], [7.078, 7.692, 5.351], [7.132, 1.965, 4.597], [3.429, 2.405, 8.203], [2.356, 7.913, 7.942], [4.387, 4.868, 7.852], [9.08, 0.914, 6.166], [1.856, 10.007, 10.406], [7.058, 5.468, 7.634], [4.728, 1.041, 6.673], [9.66, 2.86, 4.566], [8.729, 9.771, 1.363], [9.891, 5.065, 7.383], [5.823, 5.91, 9.928], [5.003, 5.67, 1.107], [10.704, 1.997, 9.164], [9.208, 5.688, 4.352], [0.33, 5.978, 3.168], [7.552, 0.676, 2.029], [0.547, 1.971, 4.736], [8.589, 9.63, 4.218], [0.71, 9.191, 6.225], [10.949, 10.996, 10.527], [1.337, 5.894, 0.672], [0.195, 4.186, 5.442], [6.861, 10.533, 11.017], [8.521, 3.826, 9.179], [2.629, 4.418, 10.111], [4.103, 9.095, 9.582], [7.507, 5.019, 0.428], [2.941, 5.636, 2.747], [5.328, 5.247, 3.709], [10.405, 10.739, 8.044], [6.219, 9.605, 2.08]], "Si": [[2.775, 11.097, 3.373], [7.534, 10.622, 9.568], [0.889, 9.225, 2.086], [10.189, 0.48, 9.329], [3.468, 10.031, 10.754], [8.409, 4.46, 7.723], [7.292, 10.529, 1.311], [2.14, 1.645, 4.751], [3.883, 8.466, 8.121], [5.572, 5.881, 8.362], [4.689, 9.125, 2.227], [1.308, 4.451, 11.157], [1.586, 6.311, 2.214], [9.663, 9.243, 8.094], [8.487, 4.029, 1.244], [0.865, 8.0, 7.26], [5.933, 4.945, 11.244], [4.518, 6.034, 2.603], [0.175, 5.07, 6.799], [8.461, 2.194, 5.486], [7.707, 9.11, 5.534], [9.982, 5.926, 2.997]]}}, "structure_relaxed_by_dft": {"cubic_cell_side_angstrom": 11.235, "positions_angstrom": {"B": [[0.613, 10.052, 10.882], [10.9, 3.057, 4.88], [3.716, 1.926, 6.93]], "Ge": [[6.741, 1.959, 2.869], [9.268, 8.909, 2.739], [2.898, 4.097, 8.404], [9.904, 3.294, 10.062], [5.458, 10.753, 6.989]], "La": [[3.752, 2.325, 0.625], [10.709, 10.765, 5.372], [7.066, 5.433, 4.935]], "O": [[6.323, 10.861, 8.486], [4.128, 9.632, 7.002], [1.549, 3.201, 0.813], [1.737, 10.573, 2.255], [1.335, 4.392, 7.683], [4.076, 10.163, 3.335], [10.919, 9.412, 3.183], [8.571, 0.6, 9.561], [5.033, 7.337, 7.843], [7.985, 3.411, 6.523], [10.825, 8.148, 8.331], [4.679, 7.613, 2.842], [3.841, 9.167, 0.873], [9.126, 2.84, 0.319], [5.126, 1.952, 2.425], [11.139, 4.494, 10.252], [8.953, 9.087, 6.596], [1.772, 7.916, 2.375], [0.216, 9.175, 0.637], [0.589, 6.575, 6.482], [6.628, 10.282, 5.796], [2.926, 2.413, 5.871], [3.919, 0.275, 10.9], [9.351, 7.259, 2.334], [7.628, 3.43, 2.504], [9.735, 4.792, 1.86], [2.787, 1.506, 3.221], [5.453, 3.479, 10.908], [8.427, 9.289, 9.162], [2.095, 11.229, 4.886], [7.048, 7.658, 5.316], [7.085, 1.957, 4.608], [3.416, 2.412, 8.174], [2.344, 7.889, 7.939], [4.385, 4.866, 7.833], [9.052, 0.908, 6.178], [1.864, 9.988, 10.393], [7.043, 5.473, 7.606], [4.71, 1.053, 6.628], [9.607, 2.84, 4.552], [8.719, 9.718, 1.333], [9.865, 5.055, 7.371], [5.838, 5.918, 9.899], [4.982, 5.676, 1.081], [10.68, 2.003, 9.136], [9.2, 5.665, 4.376], [0.342, 5.958, 3.181], [7.587, 0.652, 2.053], [0.534, 1.975, 4.675], [8.561, 9.605, 4.196], [0.718, 9.184, 6.217], [10.933, 10.984, 10.503], [1.333, 5.899, 0.674], [0.178, 4.171, 5.42], [6.837, 10.528, 10.997], [8.487, 3.832, 9.171], [2.62, 4.446, 10.081], [4.107, 9.085, 9.56], [7.506, 5.033, 0.459], [2.939, 5.616, 2.75], [5.329, 5.18, 3.668], [10.379, 10.705, 8.022], [6.223, 9.57, 2.086]], "Si": [[2.781, 11.077, 3.366], [7.5, 10.613, 9.541], [0.89, 9.206, 2.085], [10.164, 0.482, 9.301], [3.473, 10.002, 10.744], [8.383, 4.458, 7.712], [7.291, 10.494, 1.308], [2.13, 1.665, 4.716], [3.865, 8.457, 8.1], [5.566, 5.888, 8.336], [4.692, 9.092, 2.237], [1.299, 4.46, 11.125], [1.589, 6.299, 2.22], [9.629, 9.211, 8.074], [8.469, 4.008, 1.258], [0.861, 7.981, 7.243], [5.941, 4.954, 11.214], [4.514, 6.006, 2.592], [0.165, 5.064, 6.769], [8.42, 2.181, 5.491], [7.683, 9.078, 5.509], [9.969, 5.892, 3.017]]}}, "run_times": ["melt and quench on the learned potential PET-MAD-S 1.6 (with VASP's single points, to correct its pressure), 6 runs (96 to 104 atoms): 3,421 to 6,273 s each on 4 vCPUs (AMD EPYC, Intel Xeon).", "r²SCAN+rVV10 relaxation in VASP, 6 runs (96 to 104 atoms): 729 to 1,890 s each on 16 vCPUs (AMD EPYC, Intel Xeon).", "r²SCAN response to a field in VASP, 4 runs (96 to 101 atoms): 1,217 to 2,796 s each on 16 vCPUs (AMD EPYC, Intel Xeon).", "r²SCAN response to a field in VASP (again, by damped steps, as the Born charges had missed their sum rule) (96 atoms): 3,151 s on 16 vCPUs (AMD EPYC).", "r²SCAN+rVV10 force constants in VASP, 4 runs (96 to 101 atoms): 1,310 to 1,556 s each on 16 vCPUs (AMD EPYC).", "r²SCAN+rVV10 elastic constants in VASP, 6 runs (96 to 104 atoms): 1,531 to 3,112 s each on 16 vCPUs (AMD EPYC, Intel Xeon).", "HSE06 levels in VASP, 4 runs (96 to 101 atoms): 163 to 299 s each on 16 vCPUs (AMD EPYC, Intel Xeon).", "r²SCAN optical spectrum in VASP, 4 runs (96 to 101 atoms): 530 to 879 s each on 16 vCPUs (AMD EPYC, Intel Xeon)."]}